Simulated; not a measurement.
{"formula": "Y2Ni4PtAs3", "space_group": "P-4m2", "property": "relaxed structure and formation energy", "method": {"name": "r²SCAN", "program": "dft", "known_error": "On compounds other than oxides and halides in our tests, it missed measured formation enthalpies by 0.06 eV per atom and volumes by 1.6% on average. Its competing phases and elements may have used any of our builds. Put on one zero, their energies agreed within 0.13 meV per atom in nine of ten, but about one magnetic run in fifty ended in another state."}, "notes": ["A learned potential took the relaxation's first steps, and DFT finished it. No distortion of lower symmetry was looked for, except any that an order of spins or orbitals brings, so the crystal may be unstable against one.", "The values with spin–orbit coupling rest on a further run, with no atom moved. All the others leave it out.", "The hull is built from a list of measured and predicted phases of these elements, in the same method. Most of those were relaxed by a learned potential and then loosely by DFT, which in a few left the potential's cell as it was.", "In our tests the cohesive energies of 22 transition metals missed by 0.4 eV per atom on average, and a compound carries its elements' errors in proportion.", "The states at the Fermi level are averaged over about 0.1 eV.", "A label such as Ni1 counts that element's sites, in the structure's order.", "Our list of phases has no other structure of this formula, so none was compared."], "structure": {"cell": {"a": 4.019, "c": 9.83}, "sites": [["Y", "2g", 0, 0.5, 0.2478], ["Ni", "1a", 0, 0, 0], ["Ni", "1b", 0.5, 0.5, 0], ["Ni", "2g", 0, 0.5, 0.6413], ["Pt", "1c", 0.5, 0.5, 0.5], ["As", "1d", 0, 0, 0.5], ["As", "2g", 0, 0.5, 0.8712]], "relaxed_in": "r²SCAN", "before_relaxation": {"source": "a calculated one from the Alexandria database", "space_group": "P-4m2", "cell": {"a": 4.025, "c": 10.038}, "sites": [["Y", "2g", 0, 0.5, 0.2466], ["Ni", "1a", 0, 0, 0], ["Ni", "1b", 0.5, 0.5, 0], ["Ni", "2g", 0, 0.5, 0.6445], ["Pt", "1c", 0.5, 0.5, 0.5], ["As", "1d", 0, 0, 0.5], ["As", "2g", 0, 0.5, 0.8713]]}}, "values": {"formation_energy_eV_per_atom": -0.797, "energy_above_hull_meV_per_atom": 78, "cohesive_energy_eV_per_atom": 4.91, "band_gap_eV": 0.0, "states_at_fermi_level_per_eV_per_atom": 0.65, "unenhanced_sommerfeld_coefficient_mJ_per_K2_per_mol_of_atoms": 1.54, "density_g_per_cm3": 8.71, "volume_Å3_per_atom": 15.88, "magnetic_order": "none", "formation_energy_with_spin_orbit_eV_per_atom": -0.792, "band_gap_with_spin_orbit_eV": 0.0, "states_at_fermi_level_with_spin_orbit_per_eV_per_atom": 0.66, "dimensions_of_bonding": 3, "is_polar": false, "nearest_neighbours_Å": {"Ni–As": 2.26, "Ni–Pt": 2.44, "Y–Ni": 3.04}, "neighbours": {"Y": "8 Ni (4 at 3.04 and 4 at 3.16 Å), 6 As (4 at 3.07 and 2 at 3.19 Å) and 2 Pt at 3.19 Å [YAs₆ trigonal prism; 1 more As at 3.70 Å]", "Ni1 and Ni2": "4 As at 2.38 Å, 4 Ni at 2.84 Å and 4 Y at 3.16 Å [NiAs₄ tetrahedron, angles 107 to 116°]", "Ni3": "3 As (1 at 2.26 and 2 at 2.44 Å), 2 Pt at 2.44 Å and 4 Y at 3.04 Å", "Pt": "4 Ni at 2.44 Å, 4 As at 2.84 Å and 4 Y at 3.19 Å", "As1": "4 Ni at 2.44 Å, 4 Pt at 2.84 Å and 4 Y at 3.19 Å [distorted AsNi₄Pt₄Y₄ cuboctahedron]", "As2": "5 Ni (1 at 2.26 and 4 at 2.38 Å) and 4 Y at 3.07 Å"}, "lowest_mixture_of_other_formulas": [{"formula": "Y6Ni20As13", "space_group": "P-6", "share_of_atoms": 0.743, "formation_energy_eV_per_atom": -0.731, "structure_is_by_analogy": true}, {"formula": "YPt3", "space_group": "Pm-3m", "share_of_atoms": 0.133, "formation_energy_eV_per_atom": -1.057, "structure_is_from": "the Materials Project"}, {"formula": "YAs", "space_group": "Fm-3m", "share_of_atoms": 0.105, "formation_energy_eV_per_atom": -1.816, "structure_is_from": "the Materials Project"}, {"formula": "Ni", "share_of_atoms": 0.019}], "energy_above_that_mixture_meV_per_atom": 78}, "notes_on_the_results": {"notes": ["Through its 6 As, Y shares faces with 2 Y, edges with 2 Y, 9 Ni and 2 Pt, and corners with 8 Y (Y–As–Y 127 to 135°), 10 Ni and 4 Pt. Through their 4 As, Ni1 and Ni2 each share edges with 4 Y and 4 Ni, and corners with 8 Y and 8 Ni (Ni–As–Ni 116 to 122°). Through its 3 As, Ni3 shares edges with 5 Y and 2 Pt, and corners with 2 Y, 10 Ni (Ni–As–Ni 109 to 122°) and 4 Pt. Through its 4 As, Pt shares edges with 4 Y, 4 Ni and 4 Pt, and corners with 8 Y, 8 Ni and 4 Pt (Pt–As–Pt 180°).", "The formation energy is relative to hcp Y (ferromagnetic in r²SCAN, unlike the real metal; the moments lower that metal by about 40 meV per Y atom), ferromagnetic fcc Ni, fcc Pt and black As (not its usual form).", "No lower state came from starting with parallel or opposed spins."]}, "run_times": {"relaxation_and_ground_state": ["The learned potential PET-OMat, first guess at the structure, which DFT may not use (10 atoms): 9 s on 4 vCPUs (AMD EPYC).", "r²SCAN single point, 12 runs: from 21 s (10 atoms, 196 k-points, light settings) to 2.2 min (20 atoms, 98 k-points, spin-polarised, light settings) on 4 vCPUs (Intel Xeon), summing to 11 min.", "r²SCAN single point (20 atoms, 108 k-points, spin-polarised, light settings): 54 s on 16 vCPUs (Intel Xeon).", "r²SCAN relaxation (10 atoms, 256 k-points, 5 steps): 10 s on 16 vCPUs (Intel Xeon).", "r²SCAN single point with band energies (10 atoms, 294 k-points, bands at 148 k-points): 16 s on 16 vCPUs (AMD EPYC).", "r²SCAN single point with density of states (10 atoms, 147 k-points, 1,176-point k-mesh for the density of states): 52 s on 4 vCPUs (Intel Xeon).", "r²SCAN+SOC single point with density of states (10 atoms, 147 k-points, 1,176-point k-mesh for the density of states): 62 s on 16 vCPUs (Intel Xeon).", "Together these used 85 vCPU-minutes."]}}